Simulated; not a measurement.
{"formula": "Sr2AgIn2", "space_group": "Amm2", "property": "orbital make-up of the electronic states", "method": {"name": "r²SCAN, with Löwdin's projections of the states", "program": "our DFT code", "known_error": "In our tests on 61 crystals, our DFT code and VASP agreed within 0.05 eV on a centre and 1 point on a share nine times in ten, but another choice of orbitals often changes a share by 10 to 60% of itself, and typically moves a centre by 0.1 eV, or by 0.3 for an early metal's d and 0.7 for a metal's p."}, "notes": ["Our DFT code projects the states on free atoms' orbitals, made orthogonal by Löwdin's method, and our own script averages over energy, so counts and shares are approximate.", "A shell's centre is the mean energy of the middle 80% of its filled states, over all its element's atoms, and its marks are the means around their 10% and 90% points. Its count includes its share of the bonds, so a formally empty shell has one too.", "Energies are from the Fermi level, and states are counted down to −12 eV, or −17 for In 5s and In 5p. A shell may have gaps between its marks, so its centre is a mean and needn't be a level. Weight in a distant band can pull a mark far out, and the centre too.", "Densities of states are of both spins, and are converged to about 5%, except beside narrow peaks and in dips. Those at the Fermi level are averaged over about 0.1 eV, so beside a steep edge they take in its tail.", "The rest of the states lies in shells that aren't named, such as most elements' outer s, or in no orbital, as between the atoms. Most metals' empty p shells aren't projected on, so their neighbours' counts and shares take in part of that weight.", "The empty d shell of Sr is projected on for the shares, and not for the counts.", "The d shell of Sr is wide enough to take in part of the neighbours' states, so its weight at the Fermi level can be too high.", "These states are calculated without spin–orbit coupling, which would split In 5p."], "values": {"filled_shells": {"Ag 4d": {"electrons_per_atom": 9.9, "centre_eV": -4.94, "lower_mark_eV": -5.4, "upper_mark_eV": -4.5}, "In 5s": {"electrons_per_atom": 1.5, "centre_eV": -5.26, "lower_mark_eV": -6.8, "upper_mark_eV": -2.1}, "In 5p": {"electrons_per_atom": 2.8, "centre_eV": -1.46, "lower_mark_eV": -4.4, "upper_mark_eV": -0.3}}, "states_at_the_fermi_level_per_eV_per_atom": 0.45, "mean_states_per_eV_per_atom_in_ranges_from_the_fermi_level": {"−1.5 to 0 eV": 0.58, "−0.3 to 0 eV": 0.52, "0 to 0.3 eV": 0.4, "0 to 1.5 eV": 0.52}, "shares_at_the_fermi_level_percent": {"In 5p": 55, "Sr 4d": 34, "In 5s": 3, "Ag 4d": 2, "the rest": 7}, "states_at_the_fermi_level_per_eV_per_atom_of_its_element": {"Sr 4d": 0.37, "Ag 4d": 0.038, "In 5s": 0.031, "In 5p": 0.62}}, "structure": {"cell": {"a": 4.073, "b": 4.87, "c": 15.233}, "sites": [["Sr", "2a", 0, 0, 0], ["Sr", "2a", 0, 0, 0.2432], ["Ag", "2b", 0.5, 0, 0.4224], ["In", "2b", 0.5, 0, 0.6186], ["In", "2b", 0.5, 0, 0.8218]], "relaxed_in": "r²SCAN", "starting_structure": "a calculated one from the Alexandria database"}, "ground_state": {"method": "r²SCAN", "program": "our DFT code", "energy_above_hull_meV_per_atom": 49, "magnetic_order": "none"}, "notes_on_the_results": {"notes": ["Within 1.5 eV of the Fermi level the density of states, per eV and atom and averaged over about 0.1 eV, is highest (0.82) at −0.70 eV. It stays above half of that from −1.13 to +0.13 eV. Within 1.5 eV of the Fermi level it is lowest (0.36) at +0.25 eV.", "The remaining notes are on the crystal's structure and ground state.", "Another structure of this formula, one from Alexandria in space group C2/m, lies 13 meV per atom below the crystal."]}, "run_times": {"this_property": ["Our DFT code, r²SCAN single point with density of states, 2 runs (5 atoms, 576 k-points, 3,136-point k-mesh for the density of states): 26 to 29 s each on 16 vCPUs (AMD EPYC).", "Of these, the runs added for the analysis of the shells (methods run: r²SCAN) used 6.9 vCPU-minutes.", "Of these, the runs added for the analysis of the Fermi level (methods run: r²SCAN) used 7.7 vCPU-minutes.", "A calculation may also rest on runs that weren't added for it."]}}